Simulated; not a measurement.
{"formula": "CuSb2Xe2F16", "space_group": "P2_1/c", "property": "magnetic ordering temperature, exchange couplings and magnons", "method": {"name": "r²SCAN+U+rVV10 (U = 3 eV on Cu) fit to collinear orders' energies, with a classical Monte Carlo", "program": "The DFT code and UppASD 6.0.2", "known_error": "Our tests had too few crystals with such spins to give its error."}, "notes": ["These values belong to the calculated collinear order, which may well not be the real one, and another order would have others.", "The couplings are from the energies of collinear orders, with the relaxed crystal held. 11 runs were made, in cells of up to 84 atoms. The k-meshes have 8 to 16 points.", "The Curie–Weiss temperature is much rougher than an ordering temperature, and can have the wrong sign where couplings compete.", "With the same couplings, quantum spins S would have mean-field and Curie–Weiss temperatures (S + 1)/S times as large as these classical ones.", "With a U the couplings and magnons may still be too strong. Classical spins order too low, which can hide that in the temperature.", "The values leave out spin–orbit coupling.", "The remaining notes are on the crystal's structure and ground state.", "In our tests on five chlorides and bromides, the gap in r²SCAN with a U was up to 1.5 eV too narrow. We have tested no fluoride, whose gap may be several eV too narrow.", "With spin–orbit coupling a gap in r²SCAN+U+rVV10 is usually too narrow, so it needn't be nearer the real one than the gap without.", "r²SCAN+U+rVV10 can choose the wrong magnetic order, or give one to a crystal that really has none."], "caution": "Some of these results are doubtful; see the notes after them.", "values": {"curie_temperature_K": null}, "structure": {"cell": {"a": 5.454, "b": 14.04, "c": 9.121, "beta": 92.96}, "sites": [["Cu", "2a", 0, 0, 0], ["Sb", "4e", 0.4854, 0.0772, 0.7491], ["Xe", "4e", 0.0023, 0.1669, 0.3439], ["F", "4e", 0.0547, 0.2435, 0.5197], ["F", "4e", 0.0637, 0.5882, 0.3532], ["F", "4e", 0.1768, 0.065, 0.6496], ["F", "4e", 0.2028, 0.5871, 0.638], ["F", "4e", 0.3275, 0.0708, 0.9333], ["F", "4e", 0.3522, 0.587, 0.9266], ["F", "4e", 0.4659, 0.2104, 0.7625], ["F", "4e", 0.4673, 0.0554, 0.2455]], "relaxed_in": "r²SCAN+U+rVV10 (U = 3 eV on Cu)", "starting_structure": "a measured one from the Crystallography Open Database"}, "ground_state": {"method": "r²SCAN+U+rVV10", "program": "dft", "energy_above_hull_meV_per_atom": 1, "magnetic_order": "ferromagnetic", "kind_of_order_is_decided_in_this_method": false}, "notes_on_the_results": {"notes": ["Without a U, this fit gave KCuF₃ five times its measured temperature, so with spins on Cu none of the figures below is given as a value.", "They are fitted to E = −Σ J e·e over pairs of unit vectors, so a positive J favours parallel spins. There are 3 couplings, out to 9.1 Å, which take in those of longer bonds. The fit misses the energies by 0.00 meV per spin, where those energies span 0.07 meV per spin. The spins are Cu 1.0 μB, by the orders' net moments. One of the orders lies 0.05 meV per spin below the calculated order.", "The chief couplings in meV, each with the first atom's number of such neighbours: Cu–Cu −0.03 (2 at 5.45 Å), 0.00 (4 at 8.37 Å), 0.00 (2 at 9.12 Å).", "All of one atom's couplings add up to: Cu −0.04 meV.", "Cooled in UppASD, the model ends in another collinear order, 0.05 meV per spin below this order. In that state the Cu–Cu pairs at 5.45 Å that are parallel in this order have a mean cosine of −1.00.", "In a classical Monte Carlo (UppASD) the cooled state orders at 0.13 K, against 0.26 K in mean field. That state isn't the collinear order that was calculated. The Curie–Weiss temperature is −0.15 K for these classical spins.", "The remaining notes are on the crystal's structure and ground state.", "Its volume ends 7% smaller than in the measured structure from which it began. The calculation leaves out thermal and zero-point expansion.", "The magnetic order is undecided, since the lowest states are too close to rank with confidence.", "The ground state's band edges weren't searched for again with spin–orbit coupling, so its gap with that may be too wide."]}, "run_times": {"this_property": ["r²SCAN+U+rVV10 single point, 11 runs (spin-polarised): from 21 s (42 atoms, 16 k-points) to 54 s (84 atoms, 12 k-points) on 16 vCPUs (AMD EPYC), summing to 7.3 min.", "UppASD, classical Heisenberg Monte Carlo temperature scan with the model's ground state (2 spins and 8 couplings per cell, supercells of some thousands of spins): 39 s on 16 vCPUs (AMD EPYC).", "Together these used 2.1 vCPU-hours."]}}